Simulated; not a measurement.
{"formula": "Ca3GeO", "space_group": "Pnma", "property": "band gap under pressure", "method": {"name": "r²SCAN, from cells of slightly less and more volume with the shape and atoms relaxed, at 0 K", "program": "dft", "known_error": "In our tests of r²SCAN on nine mostly stiff crystals without moments, the gap's dE/d ln V was on average 1.0 eV from the measured one and its dE/dP 7 meV per GPa, though a soft crystal's error per GPa can be many times that."}, "caution": "Some of these results are doubtful; see the notes after them.", "values": {"gap_slope_with_pressure_meV_per_GPa": -37.7, "gap_slope_with_log_volume_eV": 2.36, "least_direct_gap_slope_with_log_volume_eV": 2.36, "hydrostatic_bulk_modulus_GPa": 62.8}, "structure": {"cell": {"a": 6.649, "b": 9.413, "c": 6.669}, "sites": [["Ca", "4c", 0.002, 0.25, 0.0383], ["Ca", "8d", 0.2351, 0.0195, 0.7351], ["Ge", "4c", 0.4933, 0.25, 0.9989], ["O", "4a", 0, 0, 0]], "relaxed_in": "r²SCAN", "starting_structure": "a calculated one from the Alexandria database"}, "ground_state": {"method": "r²SCAN", "program": "dft", "energy_above_hull_meV_per_atom": 0, "band_gap_eV": 0.43, "magnetic_order": "none"}, "notes_on_the_results": {"notes": ["With 2% less and more volume (steps of 0.02 in ln V), and the shape and atoms relaxed, the pressure changes by +1.31 and −1.20 GPa, which is a bulk modulus of 62.8 GPa. Each 1% of volume changes a by 0.34%, b by 0.35% and c by 0.32%.", "The r²SCAN gap changes by −49 meV when squeezed and by +46 meV when stretched, so dE/d ln V is 2.36 eV and dE/dP is −37.7 meV per GPa.", "The gap stays direct, so the least direct gap has nearly the same slope.", "Its elastic constants didn't settle whether the structure is mechanically stable, and these results are for it with its symmetry kept.", "The remaining notes are on the crystal's structure and ground state.", "In r²SCAN, a gap as narrow as this crystal's is often half the real one, or less."]}, "run_times": {"this_property": ["r²SCAN relaxation in a fixed cell, 6 runs (20 atoms, 96 k-points): from 14 s to 22 s (both of those: 3 steps) on 16 vCPUs (AMD EPYC), summing to 1.8 min.", "r²SCAN single point with band energies, 3 runs (20 atoms, 72 k-points, bands at 52 k-points): 14 to 17 s each on 16 vCPUs (AMD EPYC), summing to 48 s.", "Together these used 42 vCPU-minutes."]}}